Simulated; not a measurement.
{"formula": "CaNb2O3(PO4)2", "space_group": "C2/c", "property": "Seebeck coefficient against doping and temperature", "of": {"carriers": "electrons"}, "method": {"name": "Boltzmann equation at a constant relaxation time, on r²SCAN's bands with spin–orbit coupling", "program": "The DFT code and BoltzTraP2 26.3.1", "known_error": "In our only tests with gaps over 1 eV in r²SCAN, on three oxides and TiCoSb, whose gaps reach 2.2 eV, it fell short of all 14 measured coefficients, typically by a third. Our checks add no k-points between the lines that a note describes, so a value can occasionally be off by several times what they show, above all where many bands cross near an edge, as in a supercell."}, "notes": ["Each mass is that of one parabolic band with as many electrons and the same conductivity or Seebeck coefficient.", "While one sign of carrier conducts, the coefficient depends on how the relaxation time changes with energy, and not on its length. The second set of values has scattering in proportion to the density of states, which in doped crystals missed measurements by more, nearly always falling short, and sometimes had the wrong sign.", "Doping only moves the Fermi level in the static crystal's bands, which is crude at 10²¹ per cm³. Phonon drag and polarons are left out, and whether the crystal can be so doped or so heated isn't calculated.", "The remaining notes are on the crystal's structure and ground state.", "In a wide-gap oxide of Ti, V, Nb, Ta, Mo or W, the gap in r²SCAN is typically 0 to 15% below the measured edge of absorption, by our tests."], "caution": "Some of these results are doubtful; see the notes after them.", "structure": {"cell": {"a": 14.952, "b": 10.811, "c": 5.231, "beta": 93.72}, "sites": [["Ca", "4e", 0, 0.106, 0.25], ["Nb", "8f", 0.1246, 0.3804, 0.2377], ["P", "8f", 0.1476, 0.1671, 0.7452], ["O", "4e", 0, 0.3327, 0.25], ["O", "8f", 0.0842, 0.0689, 0.6342], ["O", "8f", 0.1117, 0.4751, 0.9267], ["O", "8f", 0.1191, 0.2141, 0.006], ["O", "8f", 0.1495, 0.2752, 0.5526], ["O", "8f", 0.2439, 0.1155, 0.7862]], "relaxed_in": "r²SCAN", "starting_structure": "a calculated one from the Materials Project"}, "values": {"net_doping_per_cm3": [1e+18, 1e+19, 1e+20, 1e+21], "seebeck_coefficient_microvolt_per_K": {"300 K": [-680, -482, -284, -95], "600 K": [-744, -546, -348, -154], "900 K": [-781, -583, -384, -189]}, "seebeck_coefficient_with_scattering_by_density_of_states_microvolt_per_K": {"300 K": [-660, -462, -265, -80], "600 K": [-722, -523, -325, -131], "900 K": [-762, -564, -366, -172]}, "seebeck_coefficient_by_axis_microvolt_per_K": {"best conducting": {"300 K": [-680, -482, -284, -93], "600 K": [-740, -541, -343, -147], "900 K": [-775, -577, -378, -182]}, "second": {"300 K": [-634, -436, -239, -174], "600 K": [-841, -643, -446, -251], "900 K": [-859, -660, -461, -257]}, "third": {"300 K": [-709, -511, -318, -112], "600 K": [-789, -591, -397, -234], "900 K": [-841, -643, -445, -251]}}, "conductivity_over_relaxation_time_1e18_per_ohm_m_s": {"300 K": [0.014, 0.14, 1.4, 12], "600 K": [0.011, 0.11, 1.1, 9.8], "900 K": [0.0092, 0.092, 0.91, 8.4]}, "conductivity_over_relaxation_time_by_axis_1e18_per_ohm_m_s": {"best conducting": {"300 K": [0.04, 0.4, 3.9, 35], "600 K": [0.032, 0.31, 3.1, 27], "900 K": [0.025, 0.25, 2.5, 23]}, "second": {"300 K": [0.001, 0.01, 0.093, 0.79], "600 K": [0.0011, 0.011, 0.11, 1.3], "900 K": [0.0014, 0.014, 0.14, 1.5]}, "third": {"300 K": [0.00075, 0.0075, 0.074, 0.52], "600 K": [0.00078, 0.0078, 0.077, 0.76], "900 K": [0.00085, 0.0085, 0.085, 0.88]}}, "fermi_level_above_the_conduction_band_bottom_eV": {"300 K": [-0.15, -0.09, -0.03, 0.06], "600 K": [-0.35, -0.23, -0.11, 0.04], "900 K": [-0.56, -0.38, -0.2, 0.0]}, "conductivity_mass_in_electron_masses": {"300 K": [2.0, 2.0, 2.1, 2.4], "600 K": [2.5, 2.5, 2.6, 2.9], "900 K": [3.1, 3.1, 3.1, 3.4]}, "seebeck_mass_in_electron_masses": {"300 K": [4.2, 4.2, 4.2, 3.4], "600 K": [3.5, 3.5, 3.4, 3.2], "900 K": [3.1, 3.1, 3.1, 2.9]}, "highest_power_factor_over_relaxation_time_1e10_W_per_m_K2_s": {"300 K": 15, "600 K": 24, "900 K": 30}, "doping_at_that_power_factor_per_cm3": {"300 K": 4e+20, "600 K": 7e+20, "900 K": 1e+21}, "seebeck_coefficient_at_that_power_factor_microvolt_per_K": {"300 K": -175, "600 K": -182, "900 K": -189}, "gap_of_these_bands_eV": 3.11}, "ground_state": {"method": "r²SCAN", "program": "dft", "energy_above_hull_meV_per_atom": 0, "magnetic_order": "none"}, "notes_on_the_results": {"notes": ["The bands have a gap of 3.11 eV, against a gap of 3.11 eV without spin–orbit coupling.", "Within 0.3 eV of their bottom, the conduction bands have minima at the zone-boundary point k = (1, 0, 0) (one valley), at the zone-boundary point k = (0.5, 0.5, 0) (one valley, 0.04 eV higher), at Γ (one valley, 0.12 eV higher), at a point near k = (0.83, 0, 0.4) (2 valleys, 0.15 eV higher) and further off at other points. Here k is in the reciprocal axes of the conventional cell. Valleys with a barrier of under 15 meV between them count as one. Where two bands cross, the interpolation can make the crossing look like a valley.", "The sums count the calculated bands' states within 1.2 eV of the band edges, with BoltzTraP2's limit on the Fermi function's argument (fd._FD_XMAX) set to 60. For the second set, our script finds the mean squared velocity at each energy in bins of 0.005 meV, on up to eight randomly shifted k-meshes.", "BoltzTraP2 interpolated the bands from 1,068 k-points that symmetry leaves distinct, and misses further points near the edges by about 1 meV. The crystal's lattice planes lie up to 8.8 Å apart, so each k-point near a band edge was put on a line of 16 across the zone, at right angles to those planes. As a check, the sums were repeated with lines of half as many, with other random shifts. That changes the given tables of Seebeck coefficients and conductivities by 1% or less, with a coefficient's size taken as at least 86 μV/K and at most 500.", "The values without an axis are for grains of all orientations side by side. In so low a symmetry the axes are the conductivity's principal ones, which are found anew at each doping and temperature. It can conduct under 5% as well along the second and along the third as it does at best, so the coefficient there is of little use.", "The highest power factor is sought among the dopings of 10¹⁷ to 10²¹ per cm³ that give the coefficient the carriers' own sign, and leave the Fermi level within 0.5 eV of the gap. At 900 K it is still rising at one of those limits."]}, "run_times": {"this_property": ["r²SCAN+SOC single point with band energies, 4 runs (32 atoms, 30 k-points): from 42 s (bands at 34 k-points) to 1.7 min (bands at 119 k-points) on 16 vCPUs (AMD EPYC), summing to 5.3 min.", "r²SCAN+SOC single point with band energies, 5 runs (32 atoms, 30 k-points): from 2.6 min to 5.2 min (both of those: bands at 145 k-points) on 16 vCPUs (Intel Xeon), summing to 19 min.", "BoltzTraP2, band interpolation and Boltzmann transport, 2 runs (32 atoms, 22 bands): 14 s (505 irreducible k-points) and 22 s (1,068 irreducible k-points) on 4 vCPUs (AMD EPYC).", "BoltzTraP2, band interpolation and search for valleys (32 atoms, 22 bands, 347 irreducible k-points): 3 s on 4 vCPUs (AMD EPYC).", "Together these used 6.4 vCPU-hours."]}}